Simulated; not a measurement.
{"formula": "YAsSe", "space_group": "I4/mmm", "property": "optical response and colour of a metal", "method": {"name": "r²SCAN", "program": "dft", "known_error": "In our tests on 21 metals, its reflectance near 633 nm missed the measured one by 4 percentage points in the median, but by 19 to 28 in copper, TiN and AuAl₂, and in an earlier test by 38 in VN."}, "notes": ["The spectrum is that of independent particles, without local fields or spin–orbit coupling. The free electrons' damping isn't calculated, but taken as 0.1 eV. The transitions between bands are smeared by 0.1 eV, and their lifetimes, which would smooth peaks and dips, are left out.", "The lowest plasmon is taken as the first energy at which ε₁ rises through zero with an ε₂ under 2, or under 5 if that zero is sharp. The strongest peak of energy loss can lie far higher. Over 8 eV ε₁ often grazes zero, so the plasmon can be many eV wide, and another zero could have counted. Its energy hasn't been tested against measurement."], "caution": "The crystal's structure or ground state is in some doubt; see the notes after the results.", "values": {"unscreened_plasma_energy_of_free_electrons_eV": 5.24, "least_unscreened_plasma_energy_over_polarisations_eV": 0.54, "polarisation_of_plasmon_and_onset": "across c", "lowest_plasmon_eV": 17.73, "interband_onset_eV": null, "reflectance_percent": {"450 nm": 23, "550 nm": 35, "633 nm": 52, "650 nm": 54}, "permittivity_at_633_nm": {"ε1": -0.44, "ε2": 4.5}, "dip_in_reflectance": {"wavelength_nm": 480, "reflectance_percent": 21}, "interband_ε2": {"0.5 eV": 3.1, "0.75 eV": 4.6, "1 eV": 13, "1.25 eV": 7.8, "1.5 eV": 5.5, "2 eV": 4.0, "3 eV": 5.7, "5 eV": 11}, "plasmonic_quality_−ε1/ε2_at_633_nm": 0.1, "colour_CIELAB": {"L*": 67, "a*": 14, "b*": 20, "C*": 24}, "sunlight_absorbed_by_an_opaque_piece_percent": 47, "daylight_through_a_10_nm_film_percent": 59, "width_of_hyperbolic_range_eV": 1.77, "absorption_of_a_small_sphere_in_water_um2_per_um3": {"400 to 700 nm": 22, "700 to 1350 nm": 4.5}, "mean_interband_ε2_from_800_to_2500_nm": 7.1}, "structure": {"cell": {"a": 3.897, "c": 17.649}, "sites": [["Y", "4e", 0, 0, 0.1398], ["As", "4c", 0, 0.5, 0], ["Se", "4e", 0, 0, 0.3122]], "relaxed_in": "r²SCAN", "starting_structure": "a calculated one from the Alexandria database"}, "ground_state": {"method": "r²SCAN", "program": "dft", "energy_above_hull_meV_per_atom": 39, "magnetic_order": "none"}, "notes_on_the_results": {"notes": ["A reflectance is a flat surface's at normal incidence, and the colour is that of its mirror reflection in daylight. They and ε are means over polarisations. The film is free-standing, and the sunlight is AM1.5G. The sphere is far smaller than the wavelength, and a value for a range is a mean over photon energy. The dip is the lowest clear local minimum from 390 to 750 nm, and its place is only rough.", "The crystal is so anisotropic that the film is calculated from the whole tensor of ε, and not from its mean. The film's value is the daylight that passes through flat grains which are much wider than the wavelength, averaged over all their orientations, for unpolarised light that falls face on. A single crystal 10 nm thick would pass 54 to 67%, depending on its orientation. A film whose grains are far smaller than its thickness would pass 60%, by Bruggeman's effective medium. We haven't tested either model of the grains against a measured film, and grains of a size between them can give a value outside both.", "The free electrons' plasma energy is 5.24 eV (6.4 across c and 0.5 along c). The plasmon is given for light polarised across c, where the crystal conducts best. That polarisation's ε₁ first rises through zero at 2.39 eV, but with an ε₂ of 3.2 that is too damped to count as a plasmon. With such a loss a zero counts only if its width is under a fifth of its energy, and this one's width is 0.55 eV. The lowest zero that is sharp, or has little loss, is the plasmon at 17.73 eV.", "Up to 8 eV, the mean ε₂ of the transitions between bands has local peaks of 13 at 1.0 eV and 13 at 4.7 eV. For light polarised across c, the ε₂ of the transitions between bands is already over 1 at 0.3 eV, the lowest energy that is looked at, so no onset is given. A clear window, in which it stays under 1 just above the plasmon, is looked for only where the plasmon lies under 5 eV.", "At 633 nm, by axis, ε is −5.6 + 4.5i across c and 9.8 + 4.5i along c. Depending on the polarisation, it reflects 64% across c and 29% along c, a contrast of 35 points.", "Between 0.5 and 5 eV, a small sphere of it in water absorbs with its most prominent peak at 2.15 eV, where its cross-section for each volume is 42 μm² per μm³ and ε is −2.9 + 3.7i for the polarisation that absorbs most. The sphere's plasmon needs ε₁ near −3.5 and a small ε₂.", "From 0.3 eV, the lowest energy that is looked at, to 2.07 eV the crystal is hyperbolic: ε₁ is negative for one polarisation and positive for another, and in both larger in size than ε₂. The loss matters least at 0.59 eV, where ε is −113 + 23i across c and 11 + 2.2i along c. Its upper end is set by the negative ε₁, and just beyond it ε is −3.9 + 3.9i across c.", "The remaining notes are on the crystal's structure and ground state.", "The crystal lies 39 meV per atom above another structure of this formula, one from the Materials Project in space group Pnma."]}, "run_times": {"this_property": ["r²SCAN single point with independent-particle optics (6 atoms, 512 k-points, 92 bands, k·p interpolation between the k-points): 33 s on 4 vCPUs (AMD EPYC)."]}}